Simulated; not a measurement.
{"material": "Rh(001) on Al₂O₃(100) (β-gallia structure)", "family": "metal films on oxides and halides", "design": {"metal": "Rh(001)", "substrate": "theta-Al2O3(100)"}, "interface": "Rh(001) on Al₂O₃(100) (β-gallia structure)", "metal_structure": "fcc", "model": "A clean film on a clean face, at 0 K. It is strained to a common cell with at least six of its atoms to a layer, and never to a smaller one or a multiple of that, even where the two lattices match, so it usually meets the face at many different sites. The work of adhesion is the work to part them, or twice the metal's surface energy if that is less. The contact angle follows from it by the Young–Dupré equation.", "method": "r²SCAN+rVV10 with PAW at 450 eV, in the DFT code. The learned potential PET-MAD searched for the face's reconstruction and the film's placing, and DFT relaxed the lowest that it found, with the ceramic's lower half held and the film's outer layers rigid. There is no dipole correction. Each material's crystal and surface energy, and an insulator's band edges, were calculated once beforehand, and aren't among this design's timed runs.", "check_against_measurements": {"summary": "The work of adhesion was compared with published wetting, mostly read at second hand (Harding 1970, Ogino 1973, Li 1992, Gladkikh 2015, and others). Nearly all is of liquid drops, whose works were divided by 0.78, the median ratio of the liquids' measured tensions to the calculated surface energies. On 46 pairs, changes were 0.73 J/m² off, against 0.84 for predicting none, but changes of substrate alone were no better than predicting none, and Fe, Co and Ni on silica came out about 1 J/m² too low. So the least change is supported only for a change of metal. A single contact angle, fitted to all pairs, does better, at 0.60. Pairs that reacted in the laboratory were left out, though some are allowed here, such as Ti on MgO. The angle was not scored, and the height and the barrier are unchecked. Three pairs that were found later, on Y₂O₃ and BaTiO₃, were missed by 0.4 to 0.6 J/m², and leave those figures nearly as they are. Only 16 of the listed crystals were compared, so the rest are unchecked, as are films of Sb, Bi and compounds.", "properties": {"work of adhesion": {"bar": "missed, with an error in a change of 0.73 J/m² where at most 0.45 was allowed, and 73% of signs right where 80% were needed", "least_change_taken_as_resolved": "0.8 J/m²"}}, "failed": {"a work of adhesion's change between two substrates": "an error in a change of 0.68 J/m², against a bar of 0.45 and 0.60 for predicting no change"}}, "work_of_adhesion_J_per_m2": 0.94, "work_to_part_J_per_m2": 0.94, "work_to_part_before_sides_relax_J_per_m2": 1.18, "work_to_part_by_PET_MAD_J_per_m2": 0.42, "given_back_as_sides_relax_J_per_m2": {"film": 0.08, "ceramic": 0.16}, "contact_angle_degrees": 134, "metal_surface_energy_J_per_m2": 3.08, "ceramic_surface_energy_mean_of_both_faces_J_per_m2": 1.01, "first_layer_above_highest_ceramic_atom_angstrom": 2.3, "first_layer_to_nearest_ceramic_atom": {"Rh–O": {"least_angstrom": 2.31, "mean_angstrom": 2.64, "film_atoms": 9, "film_atoms_near_the_least": 4, "near_means_within_angstrom": 0.35}, "Rh–Al": {"least_angstrom": 2.56, "mean_angstrom": 3.02, "film_atoms": 9, "film_atoms_near_the_least": 3, "near_means_within_angstrom": 0.35}}, "in_the_top_angstrom_of_a_cell_of_the_bare_face": "2 O and 2 Al", "area_angstrom2": 65.2, "film_principal_strains": [0.0224, -0.0125], "angle_as_laid_between_film_shortest_in_plane_bond_and_face_shortest_repeat_degrees": 44.0, "k_mesh": [3, 3, 1], "electron_barrier_with_HSE06_edges_eV": 2.92, "ceramic_HSE06_gap_on_its_mesh_eV": 6.62, "barrier_range_over_the_middle_atoms_eV": 0.26, "barrier_definition": "The bulk's HSE06 conduction edge, lined up on the electrostatic potential at the slab's middle atoms, less the slab's r²SCAN+rVV10 Fermi level. The range is the span of those atoms' line-ups. That span is between single sites of a thin, relaxed slab, and isn't the mean's error. In 173 test designs the innermost atoms alone moved the mean by at most about 0.25 eV.", "bulk_HSE06_and_r2SCAN_edges_seconds_on_16_CPUs": 48, "crystals": ["Al₂O₃ is indexed in C2/m, with a = 11.780 Å, b = 2.905 Å, c = 5.611 Å, β = 104.1°, as DFT relaxed it. It started from the Crystallography Open Database's entry 1200005, which PET-MAD relaxed first."], "structure_relaxed_by_PET_MAD": {"cell_angstrom": [[5.81, 5.611, 0.0], [-5.81, 5.611, 0.0], [0.0, 0.0, 28.617]], "elements": ["O", "O", "O", "O", "O", "O", "O", "O", "Al", "Al", "Al", "Al", "Al", "Al", "Al", "Al", "O", "O", "O", "O", "O", "O", "O", "O", "Al", "Al", "Al", "Al", "Al", "Al", "Al", "Al", "O", "O", "O", "O", "O", "O", "O", "O", "O", "O", "O", "O", "O", "O", "O", "O", "Al", "Al", "Al", "Al", "Al", "Al", "Al", "Al", "O", "O", "O", "O", "O", "O", "O", "O", "Al", "Al", "Al", "Al", "Al", "Al", "Al", "Al", "O", "O", "O", "O", "O", "O", "O", "O", "Rh", "Rh", "Rh", "Rh", "Rh", "Rh", "Rh", "Rh", "Rh", "Rh", "Rh", "Rh", "Rh", "Rh", "Rh", "Rh", "Rh", "Rh", "Rh", "Rh", "Rh", "Rh", "Rh", "Rh", "Rh", "Rh", "Rh", "Rh", "Rh", "Rh", "Rh", "Rh", "Rh", "Rh", "Rh", "Rh"], "positions_angstrom": [[-2.905, 8.298, 5.5], [0.0, 2.686, 5.5], [-0.0, 8.298, 5.5], [2.905, 8.298, 5.5], [-2.905, 5.85, 5.529], [0.0, 0.238, 5.529], [-0.0, 5.85, 5.529], [2.905, 5.85, 5.529], [-1.452, 7.078, 5.748], [1.452, 1.467, 5.748], [1.452, 7.078, 5.748], [-1.452, 1.467, 5.748], [2.905, 4.261, 6.349], [-0.0, 4.261, 6.349], [-0.0, 9.872, 6.349], [-2.905, 4.261, 6.349], [4.357, 4.24, 7.364], [1.452, 4.24, 7.364], [-4.357, 4.24, 7.364], [-1.453, 4.24, 7.364], [-1.453, 7.108, 7.562], [1.452, 1.496, 7.562], [1.452, 7.108, 7.562], [-1.453, 1.496, 7.562], [-2.905, 7.07, 8.522], [-0.0, 1.459, 8.522], [-0.0, 7.07, 8.522], [2.905, 7.07, 8.522], [4.357, 4.338, 9.262], [1.452, 4.338, 9.262], [-4.357, 4.338, 9.262], [-1.452, 4.338, 9.262], [2.905, 5.516, 9.298], [0.0, 5.516, 9.298], [0.0, 11.127, 9.298], [-2.905, 5.516, 9.298], [2.905, 2.982, 9.436], [-0.0, 2.982, 9.436], [-0.0, 8.594, 9.436], [-2.905, 2.982, 9.436], [-1.443, 9.785, 11.211], [1.459, 4.158, 11.204], [1.448, 9.789, 11.214], [-1.458, 4.162, 11.205], [-1.456, 7.261, 11.326], [1.45, 1.633, 11.337], [1.459, 7.264, 11.327], [-1.443, 1.637, 11.334], [2.904, 2.818, 11.356], [0.004, 2.815, 11.356], [0.002, 8.436, 11.356], [-2.899, 2.821, 11.356], [-1.467, 5.7, 12.109], [-4.367, 5.698, 12.154], [1.47, 5.7, 12.103], [4.38, 5.698, 12.143], [-2.908, 5.669, 13.131], [0.002, 0.061, 13.186], [0.002, 5.665, 13.056], [2.917, 5.667, 13.107], [2.909, 2.917, 13.251], [0.005, 2.892, 13.253], [0.003, 8.566, 13.251], [-2.9, 2.932, 13.249], [-1.448, 8.509, 14.232], [1.458, 2.901, 14.232], [1.458, 8.511, 14.228], [-1.448, 2.9, 14.231], [-2.866, 5.7, 14.995], [-0.007, 0.091, 15.076], [0.011, 5.698, 14.895], [2.879, 5.701, 14.963], [-1.409, 6.938, 15.039], [-4.322, 6.967, 15.136], [1.433, 6.935, 15.016], [4.312, 6.963, 15.118], [4.314, 4.43, 15.155], [1.434, 4.467, 15.048], [-4.324, 4.431, 15.162], [-1.407, 4.456, 15.074], [1.747, 13.208, 17.409], [3.688, 11.358, 17.568], [-0.154, 15.142, 17.497], [-0.12, 11.353, 17.65], [1.756, 9.5, 17.408], [-2.007, 13.2, 17.429], [3.802, 15.121, 17.415], [5.66, 13.182, 17.507], [1.827, 16.968, 17.503], [1.8, 15.083, 19.26], [3.726, 13.257, 19.304], [5.671, 11.356, 19.39], [-0.133, 13.25, 19.37], [1.815, 11.355, 19.371], [3.727, 9.454, 19.301], [-2.087, 11.353, 19.366], [-0.133, 9.46, 19.369], [1.804, 7.624, 19.271], [1.799, 13.226, 21.223], [3.736, 11.356, 21.223], [-0.138, 15.097, 21.223], [-0.138, 11.356, 21.223], [1.799, 9.486, 21.223], [-2.074, 13.226, 21.223], [3.736, 15.097, 21.223], [5.672, 13.226, 21.223], [1.799, 16.967, 21.223], [1.799, 15.097, 23.117], [3.736, 13.226, 23.117], [5.672, 11.356, 23.117], [-0.138, 13.226, 23.117], [1.799, 11.356, 23.117], [3.736, 9.485, 23.117], [-2.074, 11.356, 23.117], [-0.138, 9.485, 23.117], [1.799, 7.615, 23.117]]}, "structure_relaxed_by_DFT": {"cell_angstrom": [[5.81, 5.611, 0.0], [-5.81, 5.611, 0.0], [0.0, 0.0, 28.617]], "elements": ["O", "O", "O", "O", "O", "O", "O", "O", "Al", "Al", "Al", "Al", "Al", "Al", "Al", "Al", "O", "O", "O", "O", "O", "O", "O", "O", "Al", "Al", "Al", "Al", "Al", "Al", "Al", "Al", "O", "O", "O", "O", "O", "O", "O", "O", "O", "O", "O", "O", "O", "O", "O", "O", "Al", "Al", "Al", "Al", "Al", "Al", "Al", "Al", "O", "O", "O", "O", "O", "O", "O", "O", "Al", "Al", "Al", "Al", "Al", "Al", "Al", "Al", "O", "O", "O", "O", "O", "O", "O", "O", "Rh", "Rh", "Rh", "Rh", "Rh", "Rh", "Rh", "Rh", "Rh", "Rh", "Rh", "Rh", "Rh", "Rh", "Rh", "Rh", "Rh", "Rh", "Rh", "Rh", "Rh", "Rh", "Rh", "Rh", "Rh", "Rh", "Rh", "Rh", "Rh", "Rh", "Rh", "Rh", "Rh", "Rh", "Rh", "Rh"], "positions_angstrom": [[-2.905, 8.298, 5.5], [0.0, 2.686, 5.5], [0.0, 8.298, 5.5], [2.905, 8.298, 5.5], [-2.905, 5.85, 5.529], [0.0, 0.238, 5.529], [0.0, 5.85, 5.529], [2.905, 5.85, 5.529], [-1.452, 7.078, 5.748], [1.452, 1.467, 5.748], [1.452, 7.078, 5.748], [-1.452, 1.467, 5.748], [2.905, 4.261, 6.349], [-0.0, 4.261, 6.349], [-0.0, 9.872, 6.349], [-2.905, 4.261, 6.349], [4.357, 4.24, 7.364], [1.452, 4.24, 7.364], [-4.357, 4.24, 7.364], [-1.453, 4.24, 7.364], [-1.453, 7.108, 7.562], [1.452, 1.496, 7.562], [1.452, 7.108, 7.562], [-1.453, 1.496, 7.562], [-2.905, 7.07, 8.522], [-0.0, 1.459, 8.522], [-0.0, 7.07, 8.522], [2.905, 7.07, 8.522], [4.357, 4.338, 9.262], [1.452, 4.338, 9.262], [-4.357, 4.338, 9.262], [-1.452, 4.338, 9.262], [2.905, 5.516, 9.298], [0.0, 5.516, 9.298], [0.0, 11.127, 9.298], [-2.905, 5.516, 9.298], [2.905, 2.982, 9.436], [0.0, 2.982, 9.436], [0.0, 8.594, 9.436], [-2.905, 2.982, 9.436], [-1.446, 9.784, 11.199], [1.457, 4.155, 11.19], [1.445, 9.787, 11.202], [-1.463, 4.158, 11.191], [-1.461, 7.259, 11.307], [1.446, 1.628, 11.32], [1.455, 7.262, 11.306], [-1.449, 1.632, 11.316], [2.899, 2.814, 11.367], [-0.002, 2.809, 11.367], [-0.003, 8.433, 11.367], [-2.903, 2.816, 11.367], [-1.479, 5.7, 12.097], [-4.375, 5.697, 12.15], [1.466, 5.7, 12.09], [4.374, 5.698, 12.137], [-2.915, 5.668, 13.112], [-0.005, 0.062, 13.167], [-0.005, 5.662, 13.021], [2.91, 5.667, 13.086], [2.901, 2.912, 13.235], [-0.004, 2.884, 13.238], [-0.004, 8.563, 13.236], [-2.907, 2.924, 13.235], [-1.457, 8.505, 14.224], [1.45, 2.901, 14.225], [1.45, 8.505, 14.223], [-1.456, 2.9, 14.226], [-2.871, 5.697, 14.974], [-0.012, 0.088, 15.05], [0.001, 5.695, 14.843], [2.865, 5.696, 14.936], [-1.408, 6.93, 15.015], [-4.328, 6.966, 15.117], [1.415, 6.923, 14.993], [4.3, 6.962, 15.109], [4.3, 4.432, 15.133], [1.415, 4.471, 15.023], [-4.329, 4.431, 15.138], [-1.405, 4.462, 15.05], [1.781, 13.185, 17.361], [3.691, 11.348, 17.514], [-0.131, 15.092, 17.453], [-0.115, 11.343, 17.608], [1.779, 9.502, 17.361], [-2.027, 13.193, 17.377], [3.789, 15.106, 17.37], [5.681, 13.215, 17.465], [1.857, 16.959, 17.47], [1.807, 15.073, 19.231], [3.742, 13.245, 19.256], [5.682, 11.346, 19.311], [-0.123, 13.24, 19.319], [1.825, 11.346, 19.318], [3.745, 9.449, 19.252], [-2.079, 11.344, 19.315], [-0.123, 9.453, 19.321], [1.811, 7.619, 19.239], [1.809, 13.217, 21.171], [3.746, 11.346, 21.171], [-0.127, 15.087, 21.171], [-0.127, 11.346, 21.171], [1.809, 9.476, 21.171], [-2.064, 13.217, 21.171], [3.746, 15.087, 21.171], [5.682, 13.217, 21.171], [1.809, 16.958, 21.171], [1.809, 15.087, 23.065], [3.746, 13.217, 23.065], [5.682, 11.346, 23.065], [-0.127, 13.217, 23.065], [1.809, 11.346, 23.065], [3.746, 9.476, 23.065], [-2.064, 11.346, 23.065], [-0.127, 9.476, 23.065], [1.809, 7.606, 23.065]]}, "run_times": ["search of a film's placings with PET-MAD (116 atoms): 63 s on 16 vCPUs (AMD EPYC).", "r²SCAN+rVV10 relaxation of a slab, 5 runs (36 to 116 atoms): 65 to 598 s each on 16 vCPUs (AMD EPYC, Intel Xeon).", "r²SCAN+rVV10 levels of a slab (116 atoms): 177 s on 16 vCPUs (Intel Xeon)."]}